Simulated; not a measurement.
{"kind": "a ferroelectric domain wall in a random alloy", "material": "Al₀.₄₁₇Ga₀.₅₈₃N", "phase": "wurtzite (P6₃mc), whose non-polar parent has flat hexagonal layers. That phase is assumed, and needn't be the stable one, nor switch in practice", "condition": "on its own relaxed lattice", "wall": "180° wall on (11-20), the armchair inversion boundary", "method": "Plane-wave PAW DFT at 0 K, with no applied field and no zero-point energy, in the DFT code, whose builds are named with the runs below. The main method is r²SCAN+rVV10, on whose forces the structures were relaxed. The periodic cell has 240 sites and two walls, and is 24 Å long. It holds one random arrangement (number 1), with the guests spread evenly over the planes, and its lattice is the single domain's, relaxed in the host's shape. The wall's energy is the mean of four walls, from two cells in which the domains have changed places, so that the alloy's local preference for either domain cancels. One wall was then put at four places, 1.6 Å apart, which climbing elastic bands join, with the wall held flat, so that all the rows of atoms in one plane reverse together. A wall that moves row by row meets lower barriers. The learned potential PET-MAD proposed starts and steps. It relaxed 6 shaken copies of each single domain, 11 of each place of the wall and several starting paths for each band, and DFT tried the lowest. A copy of a single domain in which a row had reversed wasn't counted, though in a rich alloy one can be lower. The values in r²SCAN, PBEsol, LDA and HSE06 are single points on the main method's structures, stretched as each one's lattice of the pure host is, which tend to agree better than separate relaxations would. In a rich alloy the pure host's stretch leaves the other methods under stress. The DFT code's energies are on a shifted 2×2×1 k-mesh, at a cutoff of 540 eV (510 in HSE06). Its search for lower electronic states was on for each of those points, which were closed shells, without spin.", "numerical_checks": "One arrangement in a small cell is only a sample. Along one series of AlScN the wall's energy strayed from a smooth trend by up to about 20%. Barriers hold only for the cell that is named, since in AlN eight lone defects' effects on one changed by 100% of their mean size, on average, in a cell of twice the area.", "series": ["The 180° wall on (11-20), the armchair inversion boundary, in AlN alloyed with Ga, in arrangement 1, changing the share of its Al that is replaced", "The 180° wall on (11-20), the armchair inversion boundary, in AlN with about 58% of its Al replaced, in arrangement 1, changing the guests"], "lab_check": "No measured barrier or binding energy was found, nor any directly measured wall energy, so those are unchecked. The main method met five of six marks on walls' structure and gap, which were set beforehand. At GaN's (10-10) wall one domain's Ga layers lie 7.5 pm along c from the other's N layers, against a measured 8 ± 1 (7% less), and the wall expands by 4.7 pm, against 0 ± 4, which is the miss (1.7% of the planes' spacing; Labat et al., doi:10.1021/acsnano.5b03857). That plane is lower than (11-20), as is seen. The gap there is unchanged within 0.4%, where luminescence suggests a fall of 0.55% (arXiv:1607.04036). That met its mark only barely, so small changes of a gap shouldn't be trusted. In GaN with 31% Sc, the steps between facing columns are 2% larger for the metals, and 15% smaller for N, than those imaged in a film that its authors modelled at that share (arXiv:2312.08645).", "wall_energy_mJ_per_m2": {"r²SCAN+rVV10": 360, "r²SCAN": 343, "PBEsol": 342, "LDA": 365, "HSE06": 339}, "mean_barrier_of_the_three_steps_in_both_directions_mJ_per_m2": {"r²SCAN+rVV10": 333, "r²SCAN": 333, "PBEsol": 309, "LDA": 326, "HSE06": 333}, "agreement": "The methods agree on the sign of the wall's energy, and span 7% of the largest value. The methods agree on the sign of the mean barrier to one step of the wall, and span 7% of the largest value.", "frame": "The wall lies in the xy plane, with the domain A above it and B below, and a step moves it upwards, so that B grows. From the non-polar parent, A's cations are shifted against its anions towards +x, and B's towards −x, and at a 90° wall both towards +z as well. A row is a line of atoms along x.", "steps": [{"band": 1, "cations_in_the_rows_that_reverse": {"Al": 4, "Ga": 4}, "barrier_upwards_and_downwards_eV": {"r²SCAN+rVV10": [2.314, 2.314], "r²SCAN": [2.32, 2.32], "PBEsol": [2.163, 2.163], "LDA": [2.242, 2.244], "HSE06": [2.319, 2.315]}}, {"band": 2, "cations_in_the_rows_that_reverse": {"Ga": 5, "Al": 3}, "barrier_upwards_and_downwards_eV": {"r²SCAN+rVV10": [2.221, 2.158], "r²SCAN": [2.228, 2.165], "PBEsol": [2.076, 2.02], "LDA": [2.164, 2.102], "HSE06": [2.226, 2.165]}}, {"band": 3, "cations_in_the_rows_that_reverse": {"Al": 3, "Ga": 5}, "barrier_upwards_and_downwards_eV": {"r²SCAN+rVV10": [2.401, 2.431], "r²SCAN": [2.411, 2.441], "PBEsol": [2.226, 2.255], "LDA": [2.309, 2.337], "HSE06": [2.402, 2.433]}}], "in_r²SCAN+rVV10": {"lattice_Å": {"a": 3.145, "c": 5.099}, "shift_between_the_domains_as_a_share_of_the_pure_host's": 1.056, "wall's_area_in_the_cell_Å2": 111.1, "pure_host's_wall_energy_mJ_per_m2": 299, "bonds_and_charges": {"about": "An ion's neighbours are the counter-ions within 1.27 times the mean of its three shortest bonds.", "in_a_single_domain": {"Al": {"ions_by_number_of_neighbours": {"4": 50}, "shortest_mean_longest_bond_Å": [1.877, 1.891, 1.915], "least_and_most_Bader_charge": [2.5, 2.5]}, "N": {"least_and_most_Bader_charge": [-2.49, -1.68]}, "Ga": {"ions_by_number_of_neighbours": {"4": 70}, "shortest_mean_longest_bond_Å": [1.927, 1.943, 1.963], "least_and_most_Bader_charge": [1.66, 1.67]}}, "within_2.9_Å_of_the_walls": {"Al": {"ions_by_number_of_neighbours": {"4": 27}, "shortest_mean_longest_bond_Å": [1.854, 1.885, 1.918], "least_and_most_Bader_charge": [2.5, 2.5]}, "N": {"least_and_most_Bader_charge": [-2.49, -1.68]}, "Ga": {"ions_by_number_of_neighbours": {"4": 37}, "shortest_mean_longest_bond_Å": [1.895, 1.937, 1.993], "least_and_most_Bader_charge": [1.66, 1.68]}}}}, "gap_on_the_k-mesh,_which_misses_Γ,_in_a_single_domain_and_with_the_walls_eV": {"r²SCAN+rVV10": [4.01, 4.0], "HSE06": [4.87, 4.86]}, "structure_in_r²SCAN+rVV10": {"about": "The atoms within 2.9 Å of the plane where the domains were joined, in Å.", "cell": [[10.198, 0.0, 0.0], [0.0, 10.893, 0.0], [0.0, 2.725, 23.679]], "atoms": ["Ga -0.280 4.446 -2.385", "Al 2.259 6.257 -2.373", "N 0.367 6.277 -2.421", "N 2.847 4.468 -2.353", "Ga -0.299 9.916 -2.393", "Al 2.247 0.830 -2.370", "N 0.351 0.860 -2.383", "N 2.876 9.952 -2.399", "Ga 4.795 4.462 -2.365", "Ga 7.355 6.267 -2.374", "N 5.418 6.294 -2.334", "N 7.981 4.441 -2.346", "Ga 4.822 9.903 -2.380", "Al 7.391 0.827 -2.383", "N 5.510 0.815 -2.382", "N 7.949 9.918 -2.416", "Al -0.266 1.752 -0.839", "Al 2.271 3.521 -0.835", "N 0.368 3.496 -0.841", "N 2.860 1.758 -0.862", "Ga -0.263 7.188 -0.841", "Ga 2.297 8.953 -0.857", "N 0.322 8.990 -0.840", "N 2.885 7.134 -0.842", "Ga 4.845 1.746 -0.839", "Al 7.389 3.520 -0.828", "N 5.485 3.534 -0.830", "N 8.019 1.765 -0.881", "Al 4.798 7.200 -0.818", "Ga 7.365 8.964 -0.844", "N 5.372 8.962 -0.788", "N 7.963 7.163 -0.790", "Ga 0.407 9.927 0.848", "Ga 2.949 0.803 0.835", "N -0.148 0.861 0.827", "N 2.376 9.889 0.831", "Ga 0.423 4.470 0.838", "Al 2.980 6.240 0.824", "N -0.204 6.269 0.873", "N 2.414 4.471 0.791", "Al 5.514 9.904 0.842", "Ga 8.064 0.812 0.821", "N 4.922 0.769 0.833", "N 7.422 9.918 0.841", "Ga 5.529 4.501 0.847", "Al 8.086 6.240 0.842", "N 4.892 6.305 0.840", "N 7.518 4.476 0.793", "Al 0.446 7.172 2.372", "Ga 3.012 8.973 2.385", "N -0.187 8.944 2.392", "N 2.335 7.150 2.341", "Al 0.442 1.722 2.385", "Ga 2.989 3.536 2.376", "N -0.164 3.496 2.388", "N 2.334 1.708 2.423", "Al 5.538 7.178 2.366", "Ga 8.068 8.973 2.388", "N 4.966 8.980 2.394", "N 7.422 7.144 2.345", "Ga 5.524 1.716 2.392", "Ga 8.092 3.549 2.379", "N 4.929 3.555 2.412", "N 7.457 1.729 2.393"]}, "run_times": ["r²SCAN+rVV10 relaxation of the unit cell, with starts or steps proposed by the learned potential PET-MAD, and its Berry phases (4 atoms): 26 s on 8 vCPUs (AMD EPYC).", "r²SCAN+rVV10 relaxations and elastic bands of a clean wall in the DFT code, with starts or steps proposed by the learned potential PET-MAD (60 atoms): 322 s on 8 vCPUs (AMD EPYC).", "r²SCAN+rVV10 single points, with a search for lower electronic states (60 atoms): 61 s on 8 vCPUs (AMD EPYC).", "r²SCAN+rVV10 relaxations of the alloy's two single domains, in the DFT code, with starts or steps proposed by the learned potential PET-MAD (240 atoms): 470 s on 16 vCPUs (AMD EPYC).", "r²SCAN+rVV10 relaxations of the alloy with the wall at one place, in the DFT code, with starts or steps proposed by the learned potential PET-MAD, 5 runs (240 atoms): 406 to 618 s each on 16 vCPUs (AMD EPYC).", "r²SCAN+rVV10 elastic bands of one step of the wall, in the DFT code, with starts or steps proposed by the learned potential PET-MAD, 3 runs (240 atoms): 1,487 to 1,588 s each on 16 vCPUs (AMD EPYC).", "r²SCAN+rVV10 single points, with a search for lower electronic states (240 atoms): 981 s on 16 vCPUs (AMD EPYC).", "r²SCAN relaxation of the unit cell, with starts or steps proposed by the learned potential PET-MAD, and its Berry phases (4 atoms): 22 s on 8 vCPUs (AMD EPYC).", "r²SCAN single points, with a search for lower electronic states (240 atoms): 664 s on 16 vCPUs (AMD EPYC).", "PBEsol relaxation of the unit cell, with starts or steps proposed by the learned potential PET-MAD, and its Berry phases (4 atoms): 20 s on 8 vCPUs (AMD EPYC).", "PBEsol single points, with a search for lower electronic states (240 atoms): 358 s on 16 vCPUs (AMD EPYC).", "LDA relaxation of the unit cell, with starts or steps proposed by the learned potential PET-MAD, and its Berry phases (4 atoms): 17 s on 8 vCPUs (AMD EPYC).", "LDA single points, with a search for lower electronic states (240 atoms): 402 s on 16 vCPUs (AMD EPYC).", "HSE06 relaxation of the unit cell, with starts or steps proposed by the learned potential PET-MAD (4 atoms): 19 s on 8 vCPUs (AMD EPYC).", "HSE06 single points, with a search for lower electronic states (240 atoms): 213 s on one H200."]}